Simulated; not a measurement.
{"formula": "Sc2NiAl4Si2", "space_group": "I4/mmm", "property": "electric field gradients and quadrupole couplings", "method": {"name": "r²SCAN", "program": "our DFT code", "known_error": "In our tests on 74 crystals, 83 quadrupole couplings of various elements lay typically 10% from the measured ones, and within 25% four times in five, though small ones can be far off."}, "notes": ["The gradients are for atoms at rest. Vzz is the tensor's principal value of largest size. A coupling is the size of eQVzz/h, for the isotope's tabulated quadrupole moment Q (Stone, IAEA, INDC(NDS)-0833, 2021).", "The gradient at Ni is less sure than the known error says. In our repeats of gradients over 0.3 × 10²¹ V/m² that passed our other checks, our DFT code's and VASP's sizes differed by over a quarter at 17 of 48 sites of Ni and 12 of 44 of Ir, against 4% of all others."], "caution": "Some of these results are doubtful; see the notes after them.", "structure": {"cell": {"a": 3.987, "c": 18.611}, "sites": [["Sc", "4e", 0, 0, 0.1884], ["Ni", "2a", 0, 0, 0], ["Al", "8g", 0, 0.5, 0.0711], ["Si", "4e", 0, 0, 0.334]], "relaxed_in": "r²SCAN", "starting_structure": "a calculated one, made by putting other elements into a structure from the Materials Project or the Crystallography Open Database and relaxing it with the learned potential PET-OMat"}, "values": {"sites": {"Sc": {"Vzz_1e21_V_per_m2": -0.15, "asymmetry": 0.0, "isotope": "45Sc", "quadrupole_coupling_size_MHz": 0.797, "highest_NQR_line_MHz": 0.171}, "Ni": {"Vzz_1e21_V_per_m2": 2.63, "asymmetry": 0.0, "isotope": "61Ni", "quadrupole_coupling_size_MHz": 10.3, "highest_NQR_line_MHz": 5.16}, "Al": {"Vzz_1e21_V_per_m2": 3.04, "asymmetry": 0.73, "Vzz_axis": "at right angles to c", "isotope": "27Al", "quadrupole_coupling_size_MHz": 10.8, "highest_NQR_line_MHz": 2.98}, "Si": {"Vzz_1e21_V_per_m2": -0.08, "asymmetry": 0.0}}}, "ground_state": {"method": "r²SCAN", "program": "our DFT code", "energy_above_hull_meV_per_atom": 7, "magnetic_order": "none"}, "notes_on_the_results": {"notes": ["By Löwdin's projections, Al's p orbital along the axis of Vzz holds 0.61 electrons, and the two across it 0.82 each on average. These counts move charge from anions to cations, so they compare only between sites with like neighbours, and to about 0.03 electron. In our tests such counts followed large changes of a gradient, but not always those of about 10%.", "At Sc, Ni and Si, a coarser mesh of k-points may change the gradient by up to a quarter, or by 0.04 × 10²¹ V/m² where it is small."]}, "run_times": {"this_property": ["Our DFT code, r²SCAN single point with electric field gradients, 2 runs (9 atoms): 8 s (1,600 k-points) and 11 s (2,700 k-points) on 16 vCPUs (AMD EPYC).", "Our DFT code, r²SCAN single point (9 atoms, 675 k-points): 16 s on 4 vCPUs (AMD EPYC).", "Together these used 6.1 vCPU-minutes."]}}